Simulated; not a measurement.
{"formula": "PdRh2Te2", "space_group": "Ibam", "property": "relaxed structure and formation energy", "method": {"name": "r²SCAN", "program": "our DFT code", "known_error": "On compounds other than oxides and halides in our tests, it missed measured formation enthalpies by 0.06 eV per atom and volumes by 1.6% on average. Its competing phases and elements may have used any of our builds. Put on one zero, their energies agreed within 0.13 meV per atom in nine of ten, but about one magnetic run in fifty ended in another state."}, "notes": ["A learned potential took the relaxation's first steps, and DFT finished it. No distortion of lower symmetry was looked for, except any that an order of spins or orbitals brings, so the crystal may be unstable against one.", "The values with spin–orbit coupling rest on a further run, with no atom moved. All the others leave it out. In our tests on six compounds, our DFT code and VASP differed by 0.01 eV per atom on average in the coupling's effect on the formation energy.", "The hull is built from a list of measured and predicted phases of these elements, in the same method. Most of those were relaxed by a learned potential and then loosely by DFT, which in a few left the potential's cell as it was.", "In our tests the cohesive energies of 22 transition metals missed by 0.4 eV per atom on average, and a compound carries its elements' errors in proportion.", "The states at the Fermi level are averaged over about 0.1 eV.", "The formation energy is relative to fcc Pd (ferromagnetic in r²SCAN, unlike the real metal; the moments lower that metal by about 10 meV per Pd atom), fcc Rh and trigonal Te.", "Our list of phases has no other structure of this formula, so none was compared."], "values": {"formation_energy_eV_per_atom": -0.305, "energy_above_hull_meV_per_atom": 45, "cohesive_energy_eV_per_atom": 4.21, "band_gap_eV": 0.0, "states_at_fermi_level_per_eV_per_atom": 0.29, "unenhanced_sommerfeld_coefficient_mJ_per_K2_per_mol_of_atoms": 0.69, "density_g_per_cm3": 10.08, "volume_Å3_per_atom": 18.69, "magnetic_order": "none", "formation_energy_with_spin_orbit_eV_per_atom": -0.291, "band_gap_with_spin_orbit_eV": 0.0, "states_at_fermi_level_with_spin_orbit_per_eV_per_atom": 0.3, "dimensions_of_bonding": 3, "is_polar": false, "nearest_neighbours_Å": {"Rh–Te": 2.53, "Pd–Pd": 2.63}, "neighbours": {"Pd": "2 Pd at 2.63 Å, 4 Te at 2.67 Å and 4 Rh at 3.02 Å [PdTe₄ tetrahedron, angles 103 to 121°]", "Rh": "5 Te at 2.53 to 2.91 Å, 3 Rh (1 at 2.93 and 2 at 3.14 Å) and 2 Pd at 3.02 Å", "Te": "5 Rh at 2.53 to 2.91 Å and 2 Pd at 2.67 Å"}, "lowest_mixture_of_other_formulas": [{"formula": "Pd2RhTe2", "space_group": "Ibam", "share_of_atoms": 0.5, "formation_energy_eV_per_atom": -0.382, "structure_is_by_analogy": true}, {"formula": "RhTe", "space_group": "P2_1/c", "share_of_atoms": 0.4, "formation_energy_eV_per_atom": -0.397, "structure_is_by_analogy": true}, {"formula": "Rh", "share_of_atoms": 0.1}], "energy_above_that_mixture_meV_per_atom": 45}, "structure": {"cell": {"a": 6.61, "b": 10.762, "c": 5.254}, "sites": [["Pd", "4a", 0, 0, 0.25], ["Rh", "8j", 0.1304, 0.3898, 0], ["Te", "8j", 0.2474, 0.6506, 0]], "relaxed_in": "r²SCAN", "before_relaxation": {"source": "a calculated one from the Alexandria database", "space_group": "Ibam", "cell": {"a": 6.631, "b": 10.837, "c": 5.293}, "sites": [["Pd", "4a", 0, 0, 0.25], ["Rh", "8j", 0.1313, 0.3917, 0], ["Te", "8j", 0.2483, 0.6521, 0]]}}, "notes_on_the_results": {"notes": ["Through its 4 Te, Pd shares edges with 2 Pd and 4 Rh, and corners with 12 Rh. Through its 5 Te, Rh shares edges with 2 Pd and 7 Rh, and corners with 6 Pd and 6 Rh (Rh–Te–Rh 117 to 178°).", "No lower state came from starting with parallel spins.", "Its electrons could fill whole bands, but these overlap the next by at least 0.94 eV."]}, "run_times": {"relaxation_and_ground_state": ["The learned potential PET-MAD, first guess at the structure, which DFT may not use (10 atoms): 11 s on 4 vCPUs (AMD EPYC).", "Our DFT code, r²SCAN single point, 5 runs (10 atoms): from 13 s (192 k-points, light settings) to 31 s (576 k-points) on 4 vCPUs (AMD EPYC), summing to 1.7 min.", "Our DFT code, r²SCAN relaxation (10 atoms, 240 k-points, 7 steps): 14 s on 16 vCPUs (AMD EPYC).", "Our DFT code, r²SCAN single point with band energies (10 atoms, 240 k-points, bands at 193 k-points): 12 s on 16 vCPUs (AMD EPYC).", "Our DFT code, r²SCAN single point with density of states (10 atoms, 135 k-points, 1,080-point k-mesh for the density of states): 12 s on 16 vCPUs (AMD EPYC).", "Our DFT code, r²SCAN+SOC single point with density of states (10 atoms, 135 k-points, 1,080-point k-mesh for the density of states): 38 s on 16 vCPUs (AMD EPYC).", "Together these used 28 vCPU-minutes."]}}